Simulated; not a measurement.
{"formula": "CuZnPdF6", "space_group": "P-31c", "property": "electronic permittivity and Born charges", "method": {"name": "HSE06 perturbation theory, with the ions held, on the structure from r²SCAN, in its magnetic order and averaged over that order's domains", "program": "dft", "known_error": "In our tests of HSE06 on 15 magnetic insulators, beside four in which it gave no value or didn't finish, the electronic permittivity was typically 6% from the measured one, and no crystal's mean error was much over 10%, except in two compounds of Eu, whose values were 20 and 51% too high, but no tested crystal had a moment on a 4d or 5d metal."}, "notes": ["The indices and the reflectance, at normal incidence, hold well below the gap and above the vibrations, and the polarisability is by Clausius and Mossotti's relation. A single permittivity is a mean over directions, and the single index and the reflectance follow from the mean electronic permittivity. The principal indices are listed lowest first, and the birefringence is their spread.", "Tensors have x along a and y in the plane of a and b, and a Born tensor is that of the atom at its site's listed position, with a row for each direction of the field.", "The structure's stability wasn't tested in HSE06.", "The remaining notes are on the crystal's structure and ground state.", "r²SCAN can choose the wrong magnetic order, or give one to a crystal that really has none."], "caution": "Some of these results are doubtful; see the notes after them.", "structure": {"cell": {"a": 5.237, "c": 9.222}, "sites": [["Cu", "2c", "1/3", "2/3", 0.25], ["Zn", "2d", "2/3", "1/3", 0.25], ["Pd", "2b", 0, 0, 0], ["F", "12i", 0.002, 0.3471, 0.1334]], "relaxed_in": "r²SCAN", "starting_structure": "a calculated one from the Alexandria database"}, "values": {"electronic_permittivity": 2.68, "refractive_index": 1.64, "principal_refractive_indices": [1.625, 1.644, 1.644], "birefringence": 0.018, "reflectance_below_the_gap": 0.058, "electronic_polarisability_Å3_per_formula_unit": 9.39, "electronic_permittivity_tensor": [[2.7, 0, 0], [0, 2.7, 0], [0, 0, 2.64]], "born_charges_e": [{"site": "Cu", "mean": 2.23, "tensor": [[2.32, 0, 0], [0, 2.32, 0], [0, 0, 2.05]]}, {"site": "Zn", "mean": 2.34, "tensor": [[2.44, 0, 0], [0, 2.44, 0], [0, 0, 2.14]]}, {"site": "Pd", "mean": 2.46, "tensor": [[2.43, 0.02, 0], [-0.02, 2.43, 0], [0, 0, 2.52]]}, {"site": "F", "mean": -1.17, "tensor": [[-1.12, 0.08, 0.26], [0.07, -1.28, -0.51], [0.26, -0.5, -1.12]]}]}, "ground_state": {"method": "r²SCAN", "program": "dft", "energy_above_hull_meV_per_atom": 34, "magnetic_order": "ferrimagnetic", "kind_of_order_is_decided_in_this_method": false}, "notes_on_the_results": {"notes": ["Where the gap without exact exchange is narrow or closed, as it is here, HSE06's electronic permittivity can be far off.", "The remaining notes are on the crystal's structure and ground state.", "The magnetic order is undecided, since the lowest states are too close to rank with confidence.", "A distortion to a lower symmetry strains the crystal by up to 2.9% and shifts atoms by up to 0.07 Å, which is averaged out in the structure that is given.", "Without a U, the gap in r²SCAN of a compound with moments on an open d shell can be several times too narrow."]}, "run_times": {"this_property": ["HSE06 single point (18 atoms, 40 k-points, spin-polarised): 1.8 min on 16 vCPUs (Intel Xeon).", "HSE06 DFPT permittivity and Born charges with their ground state (18 atoms, 40 k-points, further k-points of its own for the field's response, spin-polarised): 8.5 min on 32 vCPUs (Intel Xeon).", "Together these used 5.0 vCPU-hours."]}}